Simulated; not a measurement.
{"formula": "MnFe2F8", "space_group": "I-42m", "property": "piezoelectric response", "method": {"name": "r²SCAN+U (U = 1.7 eV on Mn and 2.5 eV on Fe), from the Berry phases and stresses of strained cells, the Born charges and the vibrations at Γ, at 0 K, with those charges from Berry phases, and with the electronic permittivity in HSE06, in its magnetic order", "program": "dft", "known_error": "In our tests of r²SCAN on three crystals like wurtzite, d₃₃ was 2 to 20% from the measured one, and a soft crystal's coefficients, or those whose electrons' and atoms' parts largely cancel, can be much further off; none of those tests was on a magnet."}, "notes": ["Perturbation theory here doesn't take r²SCAN with spin, so the electronic permittivity, on which k² and g rest in part, is HSE06's. In our tests HSE06's electronic permittivity was 5% below the measured one in MnO, and 7 to 25% below PBEsol+U's in four oxides.", "The coefficients are the independent ones of one domain, in Voigt's notation, with x along a and y in the plane of a and b. e is for a held strain, and d for a free crystal. Both change sign in the inverted crystal.", "The remaining notes are on the crystal's structure and ground state.", "In our tests on five chlorides and bromides, the gap in r²SCAN with a U was up to 1.5 eV too narrow. We have tested no fluoride, whose gap may be several eV too narrow.", "r²SCAN+U can choose the wrong magnetic order, or give one to a crystal that really has none."], "caution": "Some of these results are doubtful; see the notes after them.", "structure": {"cell": {"a": 4.698, "c": 11.343}, "sites": [["Mn", "2a", 0, 0, 0], ["Fe", "4e", 0, 0, 0.3206], ["F", "8i", 0.2042, 0.2042, 0.1896], ["F", "8i", 0.2171, 0.2171, 0.427]], "relaxed_in": "r²SCAN+U (U = 1.7 eV on Mn and 2.5 eV on Fe)", "starting_structure": "a calculated one from the Open Quantum Materials Database"}, "values": {"largest_longitudinal_e_C_per_m2": 1.62, "largest_longitudinal_d_pC_per_N": 22.7, "largest_shear_d_pC_per_N": null, "size_of_hydrostatic_d_pC_per_N": 0.0, "largest_longitudinal_g_mV_m_per_N": 112, "largest_thickness_coupling_k2_percent": 10.5, "largest_shear_thickness_coupling_k2_percent": 36.8, "largest_clamped_film_e31f_C_per_m2": 3.56, "largest_harvesting_figure_GPa": 51.0, "e_C_per_m2": {"e14": -0.4, "e36": -3.39}, "d_pC_per_N": null, "elastic_constants_GPa": {"C11": 176, "C12": 112, "C13": 83.1, "C33": 114, "C44": 37.5, "C66": 35.2}}, "ground_state": {"method": "r²SCAN+U", "program": "dft", "energy_above_hull_meV_per_atom": 31, "magnetic_order": "antiferromagnetic"}, "notes_on_the_results": {"notes": ["Strain coefficients, for a free crystal, as calculated but too unsure to count: d₁₄ = −10.7 and d₃₆ = −96.5 pC/N.", "The longitudinal e is largest in size along (x, y, z) = (0.58, 0.58, 0.58), at −1.62 C/m². Of that, 0.00 comes from the electrons with the atoms held, and −1.62 from the atoms' shifts, to which the vibration at 74 cm⁻¹ (56% Mn and 44% F, by kinetic energy) gives −1.40.", "A plate's most nearly longitudinal thickness vibration has a coupling k² of up to 10.5%, with the plate's normal along (x, y, z) = (0.58, 0.58, 0.57). Along it, the static permittivity with the cell held is 17.3, and the stiffness against stretching is 163 GPa. A shear thickness vibration's k² is up to 36.8%, with the normal along (x, y, z) = (0.80, 0.00, 0.61). Its motion is along (x, y, z) = (0.00, 1.00, 0.00), with an e of 1.83 C/m² in size and a stiffness at zero field of 36.0 GPa. The static permittivity along that normal is 18.0.", "In a film that its substrate holds in the plane, the transverse coefficient e₃₁,f, which is the charge on its faces for a stretch in the plane, is up to 3.56 C/m² in size, with the film's normal along (x, y, z) = (0.39, 0.39, 0.83). With that normal, e₃₁,f is +3.56 C/m² for a stretch along (x, y, z) = (0.71, −0.71, 0.00), against −1.00 for one across that. Of the +3.56, +0.04 comes from the electrons with the atoms held, and +3.52 from the atoms' shifts, to which the vibration at 74 cm⁻¹ (56% Mn and 44% F, by kinetic energy) gives +3.66. The harvesting figure e₃₁,f²/ε is up to 51.0 GPa, with the normal along (x, y, z) = (0.54, 0.54, 0.65), where e₃₁,f is 3.27 C/m² in size and the film's relative permittivity is 23.7.", "The strain coefficients d are too unsure to count one by one, since together they would change by more than a quarter with C₁₁, C₂₂, … C₆₆ each 1 GPa stiffer and the vibrations stiffer by their likely error. Most of that change comes from the vibrations, the lowest of which is at 74 cm⁻¹. So stiffened, the largest shear coefficient would be 69.1 pC/N. The largest longitudinal d is less sensitive, and is 22.7 pC/N in size, with the field along (x, y, z) = (0.58, 0.58, 0.58). A plate's largest voltage coefficient g is less sensitive, and is 112 mV m/N in size, with the field along (x, y, z) = (0.66, 0.66, 0.34). The crystal isn't polar, so an equal pressure on all sides gives no polarisation.", "Those oversensitive figures came out as follows: the largest shear coefficient 96.5 pC/N.", "For comparison, the crystal was relaxed again and calculated wholly in PBEsol, with a U of 3.5 eV on Fe and 3.9 eV on Mn. Its volume there is 0.6% larger. Its gap on the k-mesh is then 2.64 eV. That gives a largest longitudinal e of 1.83 C/m² and d of 36.1 pC/N, though a small error in the forces would change that d by more than a quarter. That relaxation, and any run in PBEsol with phonons or Berry phases, count in this record's times, but not in its values.", "The remaining notes are on the crystal's structure and ground state.", "The crystal's relaxation began in space group I-4 with 11 atoms in the primitive cell, and ended within 0.03 Å of the higher symmetry of space group I-42m."]}, "run_times": {"this_property": ["r²SCAN+U finite-difference Γ-point phonons with their ground state (22 atoms, 64 k-points, spin-polarised): 2.7 min on 16 vCPUs (Intel Xeon).", "r²SCAN+U single point with Berry-phase polarisation, 2 runs (22 atoms, 108 k-points, spin-polarised): 33 to 39 s each on 4 vCPUs (Intel Xeon).", "r²SCAN+U single point with Berry-phase polarisation, 17 runs (22 atoms, 108 k-points, spin-polarised): 8 to 49 s each on 16 vCPUs, summing to 6.8 min.", "HSE06 single point (22 atoms, 16 k-points, spin-polarised): 13 s on 16 vCPUs (AMD EPYC).", "HSE06 DFPT permittivity and Born charges with their ground state (22 atoms, 16 k-points, further k-points of its own for the field's response, spin-polarised): 2.1 min on 32 vCPUs (Intel Xeon).", "PBEsol+U single point, 2 runs (22 atoms, spin-polarised): 16 s (36 k-points) and 52 s (144 k-points) on 4 vCPUs (Intel Xeon).", "PBEsol+U relaxation (22 atoms, 36 k-points, spin-polarised, 6 steps): 33 s on 4 vCPUs (Intel Xeon).", "PBEsol+U single point with band energies, 2 runs (22 atoms, 144 k-points, spin-polarised): 14 s (bands at 47 k-points) and 26 s (bands at 25 k-points) on 16 vCPUs.", "PBEsol+U DFPT Γ-point phonons, permittivity and Born charges with their ground state (22 atoms, 64 k-points, further k-points of its own for the field's response, spin-polarised): 3.8 min on 16 vCPUs (Intel Xeon).", "PBEsol+U single point with Berry-phase polarisation, 3 runs (22 atoms, 108 k-points, spin-polarised): 36 to 51 s each on 4 vCPUs (Intel Xeon), summing to 2.2 min.", "PBEsol+U single point with Berry-phase polarisation, 2 runs (22 atoms, 108 k-points, spin-polarised): 27 to 34 s each on 16 vCPUs (Intel Xeon).", "Together these used 5.5 vCPU-hours."]}}